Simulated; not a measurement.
{"formula": "Ca3C3Cl2", "space_group": "Cmcm", "property": "lattice thermal conductivity", "of": {"temperature_K": 300}, "method": {"name": "harmonic phonons by finite displacements in r²SCAN", "program": "Our DFT code for the forces and phonopy 4.13 for the interpolation, with our own scripts for the force constants and sums", "known_error": "In our tests of r²SCAN, 11 of 136 crystals with a measured structure had an imaginary mode, and in 7 crystals whose lowest mode was at 20i to 73i cm⁻¹, VASP's lay within 9 cm⁻¹ of it."}, "notes": ["The remaining notes are on the crystal's structure and ground state.", "The gap in r²SCAN is typically 20 to 30% too narrow, by our tests."], "caution": "Some of these results are doubtful; see the notes after them.", "values": {"conductivity_W_per_m_K": null}, "structure": {"cell": {"a": 3.835, "b": 13.404, "c": 11.508}, "sites": [["Ca", "4c", 0, 0.1215, 0.25], ["Ca", "8f", 0, 0.3438, 0.0611], ["C", "4c", 0, 0.7428, 0.25], ["C", "8f", 0, 0.2671, 0.6353], ["Cl", "4a", 0, 0, 0], ["Cl", "4c", 0, 0.4709, 0.25]], "relaxed_in": "r²SCAN", "starting_structure": "a calculated one from the Materials Project"}, "ground_state": {"method": "r²SCAN", "program": "our DFT code", "energy_above_hull_meV_per_atom": 0, "magnetic_order": "none"}, "notes_on_the_results": {"notes": ["No conductivity was calculated, since the Boltzmann equation needs every phonon to be real.", "There are imaginary modes at 1 of the 6 wavevectors that were calculated. The lowest calculated mode is 31i cm⁻¹ at Γ. It has 53% of its kinetic energy on Cl and 44% on Ca. Cl moves furthest. So the crystal would distort at 0 K, unless zero-point motion prevents it. Heat can make such a structure stable, which harmonic phonons can't show."]}, "run_times": {"this_property": ["Our DFT code, r²SCAN single point (16 atoms, 96 k-points): 24 s on 4 vCPUs (AMD EPYC).", "Our DFT code, r²SCAN single point, 70 runs: from 9 s (16 atoms, 96 k-points) to 28 s (32 atoms, 48 k-points) on 16 vCPUs (AMD EPYC), summing to 23 min.", "Our DFT code, r²SCAN DFPT permittivity and Born charges with their ground state (16 atoms, 81 k-points, further k-points of its own for the field's response): 28 s on 16 vCPUs (AMD EPYC).", "phonopy, phonon spectrum and thermal properties from given force constants (16 atoms): 3 s on 4 vCPUs (AMD EPYC).", "phonopy, phonon density of states from given force constants (16 atoms): 2 s on 4 vCPUs (AMD EPYC).", "Together these used 6.3 vCPU-hours."]}}